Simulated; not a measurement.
{"formula": "CaPd3Ti4O12", "space_group": "Im-3", "property": "spin–orbit splittings at the band edges", "method": {"name": "r²SCAN with spin–orbit coupling", "program": "dft", "known_error": "In our tests on 11 semiconductors with no atom heavier than tellurium, r²SCAN's split-off energies were typically 5% under the measured ones (in Carrier and Wei, arXiv:cond-mat/0403409), while its gaps are usually too narrow, and its spin splittings have had only one test against measurement (Sakano et al., arXiv:1205.3005)."}, "notes": ["The bands, and so the gap, were made self-consistent with spin–orbit coupling, with no atom moved.", "The crystal has an inversion, which with time reversal keeps every level twofold, so no band's spins are split.", "Coordinates of k are in the reciprocal axes of the conventional cell.", "The remaining notes are on the crystal's structure and ground state.", "The measured crystal that matches it was made under high pressure, and may be only metastable at normal pressure."], "caution": "The crystal's structure or ground state is in some doubt; see the notes after the results.", "structure": {"cell": {"a": 7.494}, "sites": [["Ca", "2a", 0, 0, 0], ["Pd", "6b", 0, 0.5, 0.5], ["Ti", "8c", 0.25, 0.25, 0.25], ["O", "24g", 0, 0.1791, 0.2946]], "relaxed_in": "r²SCAN", "starting_structure": "a measured one from the Crystallography Open Database"}, "values": {"r²SCAN_gap_without_the_coupling_eV": 0.78, "r²SCAN_gap_with_the_coupling_eV": 0.77, "valence_top_at": "near k = (0.17, 0, 0)", "conduction_bottom_at": "Γ", "valence_spin_splitting_meV": 0, "valence_spin_splitting_coefficient_α_eV_Å": 0, "conduction_split_off_energy_eV": 0.028, "conduction_spin_splitting_meV": 0, "conduction_spin_splitting_coefficient_α_eV_Å": 0}, "ground_state": {"method": "r²SCAN", "program": "dft", "energy_above_hull_meV_per_atom": 80, "magnetic_order": "none"}, "notes_on_the_results": {"notes": ["Without the coupling, the conduction edge at Γ is a threefold level. With it, the edge there is twofold, counting spins, and a fourfold level lies 28 meV higher, which is the split-off energy.", "Without the coupling, the valence edge isn't a threefold level that lies clear of the other bands, so it gets no split-off energy.", "The remaining notes are on the crystal's structure and ground state.", "In our tests on compounds of Rh, Ir, Pd, Pt or Au with oxygen or a halogen, so narrow a gap in r²SCAN was typically 45 to 65% narrower than HSE06's, which may itself be too wide."]}, "run_times": {"this_property": ["r²SCAN+SOC single point with band energies (20 atoms, 5×5×5 k-mesh, with a search for the band edges over many further k-points): 86 s on 16 vCPUs (AMD EPYC)."]}}